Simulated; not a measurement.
{"molecule": "CrO2(NH2)2", "what": "How diamidodioxochromium ionises, takes up an electron and breaks into ions, in the gas", "formula": "H4CrN2O2", "ligands": {"NH2": "amido"}, "about": "Each species is calculated as one molecule in vacuum, in its lowest form found. Molecules are chosen to fill series, and some have never been made.", "series": ["The ions of MO2(NH2)2, in the gas", "The ions of CrO2X2, in the gas", "Ions by the loss of O from MO2(NH2)2, in the gas", "Ions by the loss of O from CrO2X2, in the gas", "Ions by the loss of NH2 from MO2(NH2)2, in the gas", "Ions by the loss of X from CrO2X2, in the gas"], "method": {"program": "PySCF 2.15.1, with density fitting. Our own code converges most of its orbitals, by direct minimisation, moves the atoms, and does some of its sums in a faster order.", "structures": "Relaxed in ωB97X-D3(BJ) and def2-TZVP (def2-SVP on C and H past 12 atoms), with core potentials beyond Kr, and with diffuse s and p functions for an anion. Differences of its forces gave the harmonic vibrations. Hirshfeld's charges and spins rest on spherical, spin-restricted Hartree–Fock atoms in their ground configurations, with fractional fillings.", "search": "A neutral's shapes, conformers and spins were searched with the learned potential OrbMol-v2, and then with DFT. Each ion was relaxed in its likely spins, first in def2-SVP, from the neutral's structure, from forms that the potential proposed and, with up to 8 atoms, from stretched and bent ones. It's the lowest form that any start reached, even if its bonds changed. Other isomers weren't searched for, and may lie lower.", "energies": "Differences of single points on those structures, with all electrons and scalar relativity (X2C), in x2c-TZVPPall with diffuse s, p and d functions (on H, x2c-TZVPall with a diffuse s). Each electronic state is the lowest found in ωB97X-D3(BJ), and the other methods start from it. Open shells are unrestricted, and so is a singlet where that was found to lower it. The main method is ωB97M-V, whose VV10 term is added after convergence, and B2GP-PLYP is a double hybrid. Each species has the spin that is lowest in ωB97M-V, unless all three other functionals put another lower. PBE0, and r²SCAN more so, tend to spread a hole or an extra electron too widely, which makes such ions too stable. An anion counts only if it holds its electron, in ωB97M-V and at its own structure, since the energy of one that doesn't depends on the basis.", "CCSD(T)": "On BHandHLYP's determinant of the same state, in x2c-QZVPPall with diffuse s to f functions (on H, x2c-TZVPPall with diffuse s and p). The empty orbitals are cut to the natural ones with fillings over about 10⁻⁴, and MP2 adds the rest. The valence is correlated, with the outer core of groups 1 to 12 and the filled d shell of groups 13 and 14. It isn't extrapolated to a complete basis.", "shared_terms": "Every method's value includes the same spin–orbit shift, from two-component X2C with Boettger's screening, in a split-valence basis, with 30% exact and 70% non-collinear Slater exchange, whose spin part is scaled where a transition metal's spin would otherwise change. In tests that scaling itself lowered a state by up to 0.14 eV (2% of an ionisation energy), and which states had it isn't recorded. The shift can also miss much of a degenerate level's lowering, which matters most in small radicals of heavy metals. Adiabatic values and thresholds are for 0 K, with the same unscaled zero-point energies. Vertical ones have none. An affinity is positive where the anion lies below the neutral.", "neutrals_whose_search_was_refined_in_PBE0-D3(BJ)_in_dft": ["CrO2(NH2)2", "CrO2(NH2)", "NH2"]}, "checks_against_measurements": ["On 24 measured vertical ionisation energies of transition metals' compounds (d⁰ and d¹⁰ halides and oxides, metallocenes and two carbonyls), ωB97M-V is off by a mean of 0.22 eV (2.3%), which passes the limit of 5% that was set beforehand, as do its trends. It had no case like this one, so this counts as unchecked.", "On 23 measured adiabatic ionisation energies of transition metals' compounds (small oxides, carbonyls, Cp compounds and three monofluorides), ωB97M-V is off by a mean of 0.22 eV (2.9%), which passes the limit of 5% that was set beforehand, as do its trends. It had no case like this one, so this counts as unchecked.", "On 36 measured adiabatic electron affinities of transition metals' compounds (mostly oxides and carbonyls, with only two halides), ωB97M-V is off by a mean of 0.20 eV (9.8%), which passes the limit of 12% that was set beforehand, as do its trends. It had no case like this one, so this counts as unchecked.", "On 14 measured vertical detachment energies (two thirds of them of metal halides' closed-shell anions), ωB97M-V is off by a mean of 0.13 eV (2.7%), but that is too few to judge. It gave no value for 1 more. Its mean signed error is -2.0%, and its largest is 0.22 eV. Its differences between related molecules are 17% off, and 5 of the 5 that are clearly not zero have the right sign. The other methods' mean errors are PBE0-D3(BJ) 11.1% on 14, r²SCAN-D4 15.0% on 14, B2GP-PLYP-D3(BJ) 5.4% on 14, CCSD(T) 1.2% on 14.", "On 16 measured thresholds of dissociative ionisation (of halomethanes, three hydrides and three carbonyls), ωB97M-V is off by a mean of 0.25 eV (2.1%), which passes the limit of 3% that was set beforehand, as do its trends. It had no case like this one, so this counts as unchecked.", "Vertical affinities and the other thresholds have no check of their own."], "check_of_the_search": "120 of these molecules, of up to 25 atoms, were drawn at random and calculated again from other starts, with twice the search. Of 63 main-group ones, 59 kept their ionisation energies and adiabatic affinity within 0.05 eV (about 0.5% of an ionisation energy), and in 1 a value changed by over 0.2 eV or only one search found the ion. Of 57 with a transition metal, 54 kept their ionisation energies and adiabatic affinity within 0.05 eV (about 0.5% of an ionisation energy), and in none a value changed by over 0.2 eV or only one search found the ion.", "check_in_a_second_code": "Psi4 1.11 repeated ωB97M-V's single points for 56 small molecules drawn at random, from its own first guess and with no search for the electronic state. Of 99 adiabatic ionisation energies and affinities, 88 agree within 0.02 eV (about 0.2% of an ionisation energy, or 1% of an affinity), and 9 differ by over 0.1 eV. In 8 of those Psi4's total energies are the higher, as they would be if it stopped in a higher state. The median difference is 0.3 meV. ", "doubts": ["Some of these results are doubtful; see the notes after them."], "ionisation": {"vertical_ionisation_energy": {"eV": {"ωB97M-V": 9.39, "PBE0-D3(BJ)": 9.25, "r²SCAN-D4": 9.19, "B2GP-PLYP-D3(BJ)": 11.62, "CCSD(T)": 9.51}, "agreement": "They agree on its sign, and span 2.43 eV (26% of ωB97M-V's).", "of_which_eV": {"spin–orbit": 0.0}}, "adiabatic_ionisation_energy": {"eV": {"ωB97M-V": 9.21, "PBE0-D3(BJ)": 9.09, "r²SCAN-D4": 9.04, "B2GP-PLYP-D3(BJ)": 11.44, "CCSD(T)": 9.38}, "agreement": "They agree on its sign, and span 2.40 eV (26% of ωB97M-V's).", "of_which_eV": {"zero-point": -0.01, "spin–orbit": 0.0}}, "the_ion's_relaxation_from_the_neutral's_structure_in_ωB97M-V_eV": -0.18, "the_orbital_that_is_emptied_in_ωB97M-V": {"percent_on": {"N 2p": 95, "O 2p": 4}, "rms_radius_Å": 1.8, "without_that_electron_it_is_a": "doublet"}}, "attachment": {"vertical_electron_affinity": {"eV": {"ωB97M-V": 1.5, "PBE0-D3(BJ)": 1.27, "r²SCAN-D4": 0.73, "B2GP-PLYP-D3(BJ)": -0.04, "CCSD(T)": 0.88}, "agreement": "They leave its sign open, as one is within 0.05 eV of zero, and span 1.54 eV (103% of ωB97M-V's).", "of_which_eV": {"spin–orbit": 0.0}}, "adiabatic_electron_affinity": {"eV": {"ωB97M-V": 2.35, "PBE0-D3(BJ)": 2.15, "r²SCAN-D4": 1.75, "B2GP-PLYP-D3(BJ)": 0.84, "CCSD(T)": 1.87}, "agreement": "They agree on its sign, and span 1.51 eV (64% of ωB97M-V's).", "of_which_eV": {"zero-point": 0.03, "spin–orbit": 0.0}}, "anion's_vertical_detachment_energy": {"eV": {"ωB97M-V": 3.26, "PBE0-D3(BJ)": 3.03, "r²SCAN-D4": 2.46, "B2GP-PLYP-D3(BJ)": 1.4, "CCSD(T)": 2.52}, "agreement": "They agree on its sign, and span 1.86 eV (57% of ωB97M-V's).", "of_which_eV": {"spin–orbit": 0.0}}, "the_ion's_relaxation_from_the_neutral's_structure_in_ωB97M-V_eV": -0.82, "the_extra_electron's_orbital_in_the_relaxed_anion_in_ωB97M-V": {"percent_on": {"Cr 3d": 63, "O 2p": 18, "N 2p": 12, "beyond the free atoms' filled and partly filled shells": 5}, "rms_radius_Å": 1.3, "without_that_electron_it_is_a": "singlet"}}, "breaking": {"a_threshold_is": "The least energy that an electron has to bring, for two parts at rest in their lowest forms. An ion can appear later than that, since no barrier or rate of breaking is calculated, and attachment happens only at the molecule's resonances, which aren't calculated either. A negative threshold means that the step gives out energy. To break a bond into neutrals or an ion pair, an electron usually has to excite the molecule first, which can take several eV more than the energy given. Only the breaks that are listed were calculated, and another, such as one within a ligand or the loss of H2 or HX, may need less.", "breaks": [{"parts": [{"species": "CrO(NH2)2", "name": "diamidooxochromium", "spins": {"CrO(NH2)2": "triplet", "CrO(NH2)2⁺": "doublet", "CrO(NH2)2⁻": "quartet"}, "in_ωB97M-V_eV": {"adiabatic ionisation energy": 8.2, "adiabatic electron affinity": 1.4}}, {"species": "O", "name": "oxygen atom", "spins": {"O": "triplet", "O⁺": "quartet", "O⁻": "doublet"}, "in_ωB97M-V_eV": {"adiabatic ionisation energy": 13.79, "adiabatic electron affinity": 1.47}}], "thresholds": [{"bond dissociation energy at 0 K": "CrO2(NH2)2 → CrO(NH2)2 + O", "eV": {"ωB97M-V": 4.26, "PBE0-D3(BJ)": 4.39, "r²SCAN-D4": 5.44, "B2GP-PLYP-D3(BJ)": 6.31, "CCSD(T)": 5.24}, "agreement": "They agree on its sign, and span 2.05 eV (48% of ωB97M-V's).", "of_which_eV": {"zero-point": -0.13, "spin–orbit": 0.0}}, {"dissociative ionisation": "e⁻ + CrO2(NH2)2 → CrO(NH2)2⁺ + O + 2 e⁻", "eV": {"ωB97M-V": 12.46, "PBE0-D3(BJ)": 12.48, "r²SCAN-D4": 13.12, "B2GP-PLYP-D3(BJ)": 14.74, "CCSD(T)": 13.22}, "agreement": "They agree on its sign, and span 2.28 eV (18% of ωB97M-V's).", "of_which_eV": {"zero-point": -0.08, "spin–orbit": 0.0}, "dissociation_energy_of_CrO2(NH2)2⁺_into_these_in_ωB97M-V_eV": 3.25}, {"dissociative ionisation": "e⁻ + CrO2(NH2)2 → CrO(NH2)2 + O⁺ + 2 e⁻", "eV": {"ωB97M-V": 18.04, "PBE0-D3(BJ)": 18.22, "r²SCAN-D4": 19.13, "B2GP-PLYP-D3(BJ)": 19.95, "CCSD(T)": 18.74}, "agreement": "They agree on its sign, and span 1.91 eV (11% of ωB97M-V's).", "of_which_eV": {"zero-point": -0.13, "spin–orbit": 0.0}, "dissociation_energy_of_CrO2(NH2)2⁺_into_these_in_ωB97M-V_eV": 8.84}, {"dissociative attachment": "e⁻ + CrO2(NH2)2 → CrO(NH2)2⁻ + O", "eV": {"ωB97M-V": 2.86, "PBE0-D3(BJ)": 3.12, "r²SCAN-D4": 4.43, "B2GP-PLYP-D3(BJ)": 5.29, "CCSD(T)": 4.09}, "agreement": "They agree on its sign, and span 2.43 eV (85% of ωB97M-V's).", "of_which_eV": {"zero-point": -0.2, "spin–orbit": 0.0}, "dissociation_energy_of_CrO2(NH2)2⁻_into_these_in_ωB97M-V_eV": 5.21}, {"dissociative attachment": "e⁻ + CrO2(NH2)2 → CrO(NH2)2 + O⁻", "eV": {"ωB97M-V": 2.79, "PBE0-D3(BJ)": 3.02, "r²SCAN-D4": 3.95, "B2GP-PLYP-D3(BJ)": 4.93, "CCSD(T)": 3.85}, "agreement": "They agree on its sign, and span 2.14 eV (77% of ωB97M-V's).", "of_which_eV": {"zero-point": -0.13, "spin–orbit": 0.0}, "dissociation_energy_of_CrO2(NH2)2⁻_into_these_in_ωB97M-V_eV": 5.14}, {"ion pair": "e⁻ + CrO2(NH2)2 → CrO(NH2)2⁺ + O⁻ + e⁻", "eV": {"ωB97M-V": 10.99, "PBE0-D3(BJ)": 11.12, "r²SCAN-D4": 11.63, "B2GP-PLYP-D3(BJ)": 13.37, "CCSD(T)": 11.83}, "agreement": "They agree on its sign, and span 2.38 eV (22% of ωB97M-V's).", "of_which_eV": {"zero-point": -0.08, "spin–orbit": 0.0}}]}, {"parts": [{"species": "CrO2(NH2)", "name": "amidodioxochromium", "spins": {"CrO2(NH2)": "doublet", "CrO2(NH2)⁺": "singlet", "CrO2(NH2)⁻": "triplet"}, "in_ωB97M-V_eV": {"adiabatic ionisation energy": 9.76, "adiabatic electron affinity": 2.35}}, {"species": "NH2", "name": "amino radical", "spins": {"NH2": "doublet", "NH2⁺": "triplet", "NH2⁻": "singlet"}, "in_ωB97M-V_eV": {"adiabatic ionisation energy": 11.11, "adiabatic electron affinity": 0.67}}], "thresholds": [{"bond dissociation energy at 0 K": "CrO2(NH2)2 → CrO2(NH2) + NH2", "eV": {"ωB97M-V": 2.49, "PBE0-D3(BJ)": 2.57, "r²SCAN-D4": 2.91, "B2GP-PLYP-D3(BJ)": 4.91, "CCSD(T)": 3.0}, "agreement": "They agree on its sign, and span 2.42 eV (97% of ωB97M-V's).", "of_which_eV": {"zero-point": -0.18, "spin–orbit": 0.0}}, {"dissociative ionisation": "e⁻ + CrO2(NH2)2 → CrO2(NH2)⁺ + NH2 + 2 e⁻", "eV": {"ωB97M-V": 12.25, "PBE0-D3(BJ)": 12.27, "r²SCAN-D4": 12.27, "B2GP-PLYP-D3(BJ)": 11.95, "CCSD(T)": 12.18}, "agreement": "They agree on its sign, and span 0.32 eV (3% of ωB97M-V's).", "of_which_eV": {"zero-point": -0.14, "spin–orbit": 0.0}, "dissociation_energy_of_CrO2(NH2)2⁺_into_these_in_ωB97M-V_eV": 3.04}, {"dissociative ionisation": "e⁻ + CrO2(NH2)2 → CrO2(NH2) + NH2⁺ + 2 e⁻", "eV": {"ωB97M-V": 13.59, "PBE0-D3(BJ)": 13.67, "r²SCAN-D4": 13.99, "B2GP-PLYP-D3(BJ)": 15.99, "CCSD(T)": 14.13}, "agreement": "They agree on its sign, and span 2.40 eV (18% of ωB97M-V's).", "of_which_eV": {"zero-point": -0.24, "spin–orbit": 0.0}, "dissociation_energy_of_CrO2(NH2)2⁺_into_these_in_ωB97M-V_eV": 4.39}, {"dissociative attachment": "e⁻ + CrO2(NH2)2 → CrO2(NH2)⁻ + NH2", "eV": {"ωB97M-V": 0.13, "PBE0-D3(BJ)": 0.35, "r²SCAN-D4": 1.08, "B2GP-PLYP-D3(BJ)": 2.04, "CCSD(T)": 0.98}, "agreement": "They agree on its sign, and span 1.91 eV (1469% of ωB97M-V's).", "of_which_eV": {"zero-point": -0.24, "spin–orbit": 0.0}, "dissociation_energy_of_CrO2(NH2)2⁻_into_these_in_ωB97M-V_eV": 2.48}, {"dissociative attachment": "e⁻ + CrO2(NH2)2 → CrO2(NH2) + NH2⁻", "eV": {"ωB97M-V": 1.82, "PBE0-D3(BJ)": 2.03, "r²SCAN-D4": 2.38, "B2GP-PLYP-D3(BJ)": 4.26, "CCSD(T)": 2.28}, "agreement": "They agree on its sign, and span 2.44 eV (134% of ωB97M-V's).", "of_which_eV": {"zero-point": -0.19, "spin–orbit": 0.0}, "dissociation_energy_of_CrO2(NH2)2⁻_into_these_in_ωB97M-V_eV": 4.17}, {"ion pair": "e⁻ + CrO2(NH2)2 → CrO2(NH2)⁻ + NH2⁺ + e⁻", "eV": {"ωB97M-V": 11.24, "PBE0-D3(BJ)": 11.44, "r²SCAN-D4": 12.16, "B2GP-PLYP-D3(BJ)": 13.12, "CCSD(T)": 12.11}, "agreement": "They agree on its sign, and span 1.88 eV (17% of ωB97M-V's).", "of_which_eV": {"zero-point": -0.3, "spin–orbit": 0.0}}]}], "notes": ["In ωB97M-V the lowest dissociative ionisation here is e⁻ + CrO2(NH2)2 → CrO2(NH2)⁺ + NH2 + 2 e⁻, at 12.25 eV. It's the lowest in the other methods too.", "In ωB97M-V the lowest dissociative attachment here is e⁻ + CrO2(NH2)2 → CrO2(NH2)⁻ + NH2, at 0.13 eV. It's the lowest in the other methods too."]}, "structures": [{"species": "CrO2(NH2)2", "spin": "singlet", "in_ωB97X-D3(BJ)": {"parts": [{"part": "Cr", "count": 1, "Hirshfeld_charge_e": 0.76}, {"part": "O", "count": 2, "distances_Å": {"Cr–O": 1.545}, "Hirshfeld_charge_e": -0.31}, {"part": "NH2", "count": 2, "distances_Å": {"Cr–N": 1.805}, "Hirshfeld_charge_e": -0.07}], "angles_degrees": {"N–Cr–N": [111], "N–Cr–O": [108], "O–Cr–O": [114]}, "zero_point_energy_eV": 1.579, "atoms_Å": "Cr 0.000 0.000 0.000; O 0.161 -0.862 1.273; O -1.359 0.728 -0.108; N 1.295 1.257 0.008; H 1.092 2.211 -0.245; H 2.093 1.174 0.619; N 0.165 -1.096 -1.425; H 0.515 -2.035 -1.314; H -0.433 -0.992 -2.230"}}, {"species": "CrO2(NH2)2⁺", "spin": "doublet", "⟨S²⟩_in_ωB97M-V": 0.97, "starts_relaxed": {"by the learned potential": 28, "by DFT": 3}, "in_ωB97X-D3(BJ)": {"parts": [{"part": "Cr", "count": 1, "Hirshfeld_charge_e": 0.83, "Hirshfeld_spin": -0.42}, {"part": "O", "count": 2, "distances_Å": {"Cr–O": 1.532}, "Hirshfeld_charge_e": -0.21, "Hirshfeld_spin": 0.04}, {"part": "NH2", "count": 2, "distances_Å": {"Cr–N": 1.858}, "Hirshfeld_charge_e": 0.3, "Hirshfeld_spin": 0.67}], "angles_degrees": {"N–Cr–N": [102], "N–Cr–O": [109, 110], "O–Cr–O": [115]}, "zero_point_energy_eV": 1.574, "atoms_Å": "Cr 0.000 0.000 0.000; O 0.179 -0.865 1.253; O -1.345 0.728 -0.109; N 1.387 1.231 -0.113; H 1.299 2.149 -0.550; H 2.293 1.112 0.341; N 0.275 -1.040 -1.515; H 0.816 -1.905 -1.519; H -0.177 -0.869 -2.414"}}, {"species": "CrO2(NH2)2⁻", "spin": "doublet", "⟨S²⟩_in_ωB97M-V": 0.77, "starts_relaxed": {"by the learned potential": 28, "by DFT": 3}, "in_ωB97X-D3(BJ)": {"parts": [{"part": "Cr", "count": 1, "Hirshfeld_charge_e": 0.57, "Hirshfeld_spin": 0.99}, {"part": "O", "count": 2, "distances_Å": {"Cr–O": 1.591}, "Hirshfeld_charge_e": -0.49, "Hirshfeld_spin": -0.03}, {"part": "NH2", "count": 2, "distances_Å": {"Cr–N": 1.913}, "Hirshfeld_charge_e": -0.3, "Hirshfeld_spin": 0.04}], "angles_degrees": {"N–Cr–N": [94], "N–Cr–O": [108, 113], "O–Cr–O": [118]}, "zero_point_energy_eV": 1.55, "atoms_Å": "Cr 0.000 0.000 0.000; O 1.112 -0.177 1.124; O 0.475 0.170 -1.509; N -1.335 -1.369 0.058; H -1.740 -1.397 0.989; H -0.967 -2.295 -0.136; N -1.209 1.375 0.554; H -0.799 2.303 0.534; H -2.006 1.386 -0.075"}}], "notes_on_the_results": {"doubts": ["ωB97M-V is 1.23 eV from CCSD(T) for e⁻ + CrO2(NH2)2 → CrO(NH2)2⁻ + O (and over 0.35 eV for the adiabatic electron affinity, the vertical electron affinity, the anion's vertical detachment energy and 10 more thresholds), so the main value is unsure.", "CCSD(T) is unsure, since its triples move it by 2.20 eV for e⁻ + CrO2(NH2)2 → CrO(NH2)2⁻ + O (and over 0.6 eV for the adiabatic electron affinity, the vertical electron affinity, the anion's vertical detachment energy and 10 more thresholds).", "The double hybrid lies 2.23 eV outside the other functionals' range for the adiabatic ionisation energy (and over 0.6 eV for the vertical electron affinity, the adiabatic electron affinity, the anion's vertical detachment energy, the vertical ionisation energy and 11 thresholds). Either side may be wrong, as where one determinant describes a species badly.", "CrO2(NH2)2 keeps 1 imaginary mode, of up to 63i cm⁻¹, which pushing the atoms that way didn't remove.", "In ωB97M-V, CrO2(NH2)2⁺ is a mixture of spins (⟨S²⟩ is 0.97, against 0.75 for a pure doublet), and no energy is corrected for that.", "In the reference determinant of B2GP-PLYP-D3(BJ), CrO2(NH2)2⁻ is a mixture of spins (⟨S²⟩ is 0.95, against 0.75 for a pure doublet), which makes B2GP-PLYP-D3(BJ) less sure.", "In the reference determinant of B2GP-PLYP-D3(BJ), CrO(NH2)2 is a mixture of spins (⟨S²⟩ is 2.19, against 2.00 for a pure triplet), which makes B2GP-PLYP-D3(BJ) less sure.", "In the reference determinant of CCSD(T), CrO(NH2)2⁺ is a mixture of spins (⟨S²⟩ is 1.37, against 0.75 for a pure doublet), which makes CCSD(T) and B2GP-PLYP-D3(BJ) less sure.", "In the reference determinant of CCSD(T), CrO2(NH2) is a mixture of spins (⟨S²⟩ is 0.96, against 0.75 for a pure doublet), which makes CCSD(T) and B2GP-PLYP-D3(BJ) less sure.", "In ωB97M-V, CrO2(NH2)2⁺ at the neutral's structure is a mixture of spins (⟨S²⟩ is 0.93, against 0.75 for a pure doublet), and no energy is corrected for that."]}, "run_times": ["ωB97X-D3(BJ) relaxations of a neutral species, with its vibrations, and its single points in four functionals and with spin–orbit coupling, and its ions at that structure, its Hartree–Fock orbitals and its dipole in small fields, in PySCF, 5 runs (1 to 9 atoms): 36 to 1,398 s each on 4 vCPUs (AMD EPYC).", "CCSD(T) in a quadruple-zeta basis, in PySCF, 18 runs (6 to 9 atoms): 79 to 2,046 s each on 16 vCPUs (AMD EPYC, Intel Xeon).", "search over the ions' shapes, conformers and spins, with the learned potential OrbMol-v2, 4 runs (3 to 9 atoms): 16 to 62 s each on 4 vCPUs (AMD EPYC).", "ωB97X-D3(BJ) relaxations of a cation, with its vibrations, and its single points in four functionals and with spin–orbit coupling, in PySCF, 5 runs (1 to 9 atoms): 7 to 980 s each on 4 vCPUs (AMD EPYC).", "ωB97X-D3(BJ) relaxations of an anion, with its vibrations, and its single points in four functionals and with spin–orbit coupling, in PySCF, 5 runs (1 to 9 atoms): 10 to 1,328 s each on 4 vCPUs (AMD EPYC, Intel Xeon).", "search over shapes, conformers and spins, with the learned potential OrbMol-v2 (8 atoms): 46 s on 4 vCPUs (AMD EPYC).", "CCSD(T) in a quadruple-zeta basis, in PySCF, 6 runs (1 to 3 atoms): 5 to 10 s each on 4 vCPUs (AMD EPYC)."]}